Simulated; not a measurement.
{"material": "amorphous SiO₂/largely crystalline HfO₂ with an oxide layer of 75% Mo and 25% Dy", "family": "dipole layers between amorphous silica and largely crystalline hafnia", "design": {"dopant": "Mo", "codopant": "Dy", "share": 25}, "added_cations_1e14_per_cm2": {"Dy": 1.81, "Mo": 5.44}, "method": "Learned potentials made this structure. NEP89 quenched the two films, and PET-MAD relaxed them, and then, with every mass set to 25 u, melted the middle of the stack at 5000 K, held it at 3200 K for 4.5 ps, cooled it to 1400 K in 9 ps and then to 100 K, and relaxed it. r²SCAN in our DFT code at 500 eV (PAW, Γ point, dipole correction) then relaxed it for up to 12 steps, towards 0.12 eV/Å. Atoms tagged 0 stayed where the potentials put them, and those tagged 2 moved as one body. The undoped stacks' and crystalline oxides' values were calculated beforehand in our DFT code, with the same PAW files. A threshold shift is the vacuum step of a blank, which is the same stack with a layer of HfO₂, less this stack's. The learned potential is poor for open 4f shells, so it melted Y in place of Dy, and only the DFT relaxation tells the two apart. There Dy is trivalent, with its 4f electrons held in the core, so their levels are left out of the gap.", "check_against_measurements": "This method missed its check: for six elements, differences between mean shifts were 0.32 V off, where 0.25 was allowed and predicting no change gives 0.44. That supports a large change's direction, and not its size. The other quantities are unchecked. Measured with Dy alone, in other stacks: about −0.25 V from a 1 nm cap, of which an unknown share reached the interface (Van Elshocht et al., Journal of Vacuum Science and Technology B 27, 209, 2009). No measured shift was compared for Mo.", "limits": "There is no silicon channel, gate metal or fixed charge, and the layer was put at the interface by hand. The potentials have no explicit long-range electrostatics. PET-MAD's energies favour large dipoles more than r²SCAN's do, so it probably exaggerates differences between layers. The slab's free faces can set its gap. The melt's height is fixed by an assumed volume for each oxide, which the added thickness mostly repeats.", "note": "This is one small glass. Its step scatters from glass to glass by 0.6 to 1.2 V, depending on the layer, so only the mean of many is a prediction. A state's shares are as our DFT code divides it among the atoms, and another division would give other shares.", "caution": "Some of these results are doubtful; see the notes after them.", "zero_of_the_shifts": "The blank only adds HfO₂ to HfO₂, which should shift nothing, yet its vacuum step lies 0.26 ± 0.05 V from that of the stack with no layer, for an unknown cause. So the zero of these shifts is unsure by about that much, and those from the blank were mostly more negative than the measured ones. This layer's mean shift is negative from the blank and positive from the stack with no layer, so the calculation doesn't show which way it moves a threshold.", "threshold_shift_of_all_cells_V": {"mean": -0.153, "standard_error": 0.077, "cells": 123, "mean_from_the_stack_with_no_layer": 0.105}, "r2SCAN": {"vacuum_step_hafnia_less_silica_eV": -0.207, "slab_gap_eV": 1.757, "highest_filled_state_shares": {"O": 0.95, "Si": 0.0, "Hf": 0.05, "Dy": 0.0, "Mo": 0.0}, "lowest_empty_state_shares": {"O": 0.38, "Si": 0.01, "Hf": 0.02, "Dy": 0.0, "Mo": 0.58}, "threshold_shift_V": -1.337, "largest_force_left_eV_per_angstrom": 0.103, "dopants": {"Dy": {"effective_coordination_number": 6.26, "oxygen_bond_angstrom": 2.281, "share_of_its_oxygens_on_Si": 0.0, "share_of_its_oxygens_on_Hf": 0.77}, "Mo": {"effective_coordination_number": 3.96, "oxygen_bond_angstrom": 1.786, "share_of_its_oxygens_on_Si": 0.26, "share_of_its_oxygens_on_Hf": 0.44}}, "Si_O_Si_bridges": 44, "oxygens_on_one_Si": 8, "O_O_bonds": 0}, "structure_from_the_learned_potentials": {"cell_angstrom": [10.5, 10.5, 30.0], "elements": "O Si Si Si O O O Si O O O O O O O Si O O Si Si O O Si O O Si O O Si O Si O Si O Si O O O Si O O O O O Si Si O O O Si O O O O Si O O Si O O O O O Si O Si O Si Si Si O O O O O Hf O Hf O O Hf Hf Hf Hf Hf O O O Hf O O O O Hf O Hf O O O O O O O O O O O O O Hf O Hf Hf O Hf Hf O O O O Hf Hf O O O Hf O O Hf O Hf Hf Hf O O O Hf O O O O Hf O O O O O O Dy Mo Dy O O Mo Mo O O O Mo O O O Mo O O O O O Mo O O O O", "tags": "11101010011010101100010010001110100001111110111101101010100001010011101011112111111121212122222122121222122212212221111121112221112222112212212111111111111111111111111111111", "positions_angstrom": [[0.014, 8.855, 10.289], [6.388, 9.274, 10.281], [0.698, 9.25, 11.719], [6.634, 8.382, 7.258], [5.76, 1.585, 12.365], [3.826, 2.789, 8.573], [5.711, 8.384, 15.366], [9.465, 2.589, 8.026], [0.504, 2.255, 7.562], [6.845, 8.007, 11.22], [5.76, 6.599, 13.354], [0.215, 10.23, 7.52], [4.249, 8.583, 13.07], [9.564, 5.928, 5.839], [7.138, 0.155, 10.657], [0.152, 10.073, 5.884], [1.906, 3.533, 10.21], [6.899, 2.832, 10.341], [8.408, 1.641, 5.589], [4.251, 2.934, 7.034], [5.741, 6.997, 7.26], [3.623, 1.753, 14.089], [5.97, 5.375, 7.181], [7.142, 5.053, 6.117], [6.82, 5.372, 11.207], [5.689, 0.572, 5.851], [8.088, 7.968, 6.715], [10.138, 7.206, 8.149], [0.701, 2.464, 10.368], [4.796, 9.463, 10.593], [6.198, 4.286, 10.173], [8.391, 1.663, 7.224], [3.361, 3.916, 9.63], [6.766, 9.087, 8.7], [2.854, 0.858, 5.897], [1.548, 0.157, 5.225], [4.211, 0.313, 5.181], [1.246, 1.034, 9.75], [0.589, 7.692, 9.319], [6.718, 7.585, 19.044], [1.072, 6.438, 10.286], [10.371, 10.465, 12.346], [3.196, 5.406, 8.981], [4.683, 4.481, 6.734], [4.863, 7.653, 14.248], [3.733, 8.696, 11.553], [3.601, 7.18, 10.943], [9.717, 2.625, 9.652], [3.076, 2.492, 5.972], [7.046, 1.594, 11.383], [2.146, 7.941, 8.789], [6.43, 4.784, 8.617], [3.589, 6.973, 15.19], [9.149, 4.119, 7.63], [6.869, 6.673, 12.16], [2.651, 0.53, 7.507], [2.291, 9.443, 11.556], [9.586, 7.378, 6.616], [9.504, 0.503, 5.191], [8.792, 3.213, 5.19], [6.974, 1.133, 5.0], [4.629, 4.092, 10.624], [6.045, 9.573, 6.346], [5.237, 1.837, 13.857], [5.433, 1.809, 6.888], [8.686, 4.574, 6.136], [0.431, 2.445, 11.948], [9.895, 1.474, 12.693], [2.623, 6.686, 9.757], [1.196, 0.878, 8.141], [8.392, 1.791, 12.244], [10.424, 8.464, 5.718], [10.44, 9.796, 15.872], [4.954, 4.394, 19.525], [3.169, 5.609, 20.708], [5.012, 1.145, 18.82], [10.167, 1.269, 23.184], [3.213, 3.558, 20.718], [4.854, 7.797, 21.279], [6.061, 5.385, 16.599], [6.249, 8.732, 17.284], [8.376, 6.383, 19.748], [10.2, 9.191, 20.665], [8.455, 0.922, 18.961], [6.667, 5.048, 24.573], [1.346, 7.684, 21.369], [4.918, 9.0, 24.937], [4.922, 2.63, 21.385], [4.918, 7.632, 23.467], [4.566, 10.271, 20.25], [3.162, 3.797, 22.987], [6.666, 6.516, 23.178], [10.17, 3.797, 22.99], [10.166, 5.046, 24.576], [3.164, 1.268, 23.182], [9.971, 8.297, 17.289], [4.914, 3.75, 24.938], [1.419, 8.996, 24.939], [9.811, 9.896, 18.601], [10.166, 6.516, 23.182], [3.337, 2.251, 19.09], [1.418, 3.75, 24.95], [1.416, 0.939, 24.999], [8.416, 0.943, 24.998], [8.356, 1.057, 16.814], [8.413, 6.194, 24.996], [6.674, 3.795, 22.99], [4.918, 0.941, 24.991], [7.998, 4.407, 19.188], [4.917, 2.382, 23.466], [6.674, 9.045, 22.984], [10.255, 3.477, 20.758], [1.416, 7.631, 23.464], [1.415, 6.193, 24.997], [8.417, 7.633, 23.465], [1.432, 6.269, 19.866], [3.66, 4.186, 16.086], [6.717, 2.004, 19.491], [9.68, 2.605, 18.869], [10.063, 5.458, 20.608], [10.166, 10.293, 24.57], [3.02, 9.08, 20.822], [1.447, 2.618, 21.395], [1.442, 4.206, 19.465], [3.168, 6.517, 23.182], [6.669, 10.296, 24.569], [10.169, 9.046, 22.983], [8.598, 10.491, 20.753], [6.616, 3.654, 20.744], [6.749, 10.204, 18.628], [1.416, 2.384, 23.473], [8.418, 2.386, 23.471], [3.166, 10.293, 24.569], [8.422, 3.751, 24.948], [2.907, 9.658, 14.974], [6.685, 5.728, 20.764], [3.165, 5.045, 24.574], [6.67, 1.267, 23.179], [1.417, 10.18, 20.632], [4.918, 6.193, 25.0], [8.42, 9.0, 24.94], [4.96, 6.382, 19.786], [3.166, 9.045, 22.982], [4.667, 7.311, 17.709], [7.96, 3.697, 16.393], [2.859, 7.73, 19.257], [8.499, 7.838, 21.223], [10.122, 7.092, 15.383], [2.154, 3.338, 17.514], [5.399, 3.9, 16.089], [6.658, 9.24, 20.76], [9.965, 1.688, 14.312], [8.326, 6.683, 12.943], [9.08, 4.174, 17.572], [9.15, 0.386, 15.373], [5.578, 0.701, 14.969], [0.492, 8.004, 12.776], [8.13, 8.575, 16.79], [2.999, 7.188, 16.949], [2.453, 1.408, 16.486], [5.458, 2.521, 17.195], [0.142, 3.868, 16.786], [3.695, 0.49, 15.615], [2.139, 5.802, 17.601], [9.153, 6.036, 17.707], [0.247, 5.255, 13.463], [8.439, 2.802, 21.361], [10.338, 7.591, 19.219], [10.017, 6.742, 13.678], [5.817, 3.314, 14.354], [4.602, 10.303, 17.213], [8.105, 10.081, 14.319], [1.738, 8.37, 16.942]]}, "structure_after_r2SCAN": {"cell_angstrom": [10.5, 10.5, 30.0], "elements": "O Si Si Si O O O Si O O O O O O O Si O O Si Si O O Si O O Si O O Si O Si O Si O Si O O O Si O O O O O Si Si O O O Si O O O O Si O O Si O O O O O Si O Si O Si Si Si O O O O O Hf O Hf O O Hf Hf Hf Hf Hf O O O Hf O O O O Hf O Hf O O O O O O O O O O O O O Hf O Hf Hf O Hf Hf O O O O Hf Hf O O O Hf O O Hf O Hf Hf Hf O O O Hf O O O O Hf O O O O O O Dy Mo Dy O O Mo Mo O O O Mo O O O Mo O O O O O Mo O O O O", "tags": "11101010011010101100010010001110100001111110111101101010100001010011101011112111111121212122222122121222122212212221111121112221112222112212212111111111111111111111111111111", "positions_angstrom": [[0.059, 8.882, 10.206], [6.407, 9.298, 10.272], [0.727, 9.278, 11.642], [6.634, 8.382, 7.258], [5.762, 1.65, 12.256], [3.826, 2.789, 8.573], [5.833, 8.389, 15.211], [9.465, 2.589, 8.026], [0.504, 2.255, 7.562], [6.838, 8.015, 11.195], [5.749, 6.554, 13.279], [0.215, 10.23, 7.52], [4.31, 8.585, 12.979], [9.564, 5.928, 5.839], [7.19, 0.163, 10.629], [0.152, 10.073, 5.884], [1.919, 3.544, 10.203], [6.938, 2.838, 10.264], [8.408, 1.641, 5.589], [4.251, 2.934, 7.034], [5.741, 6.997, 7.26], [3.705, 1.854, 14.052], [5.97, 5.375, 7.181], [7.142, 5.053, 6.117], [6.869, 5.372, 11.17], [5.689, 0.572, 5.851], [8.088, 7.968, 6.715], [10.138, 7.206, 8.149], [0.712, 2.477, 10.375], [4.818, 9.534, 10.542], [6.219, 4.285, 10.164], [8.391, 1.663, 7.224], [3.378, 3.92, 9.632], [6.766, 9.087, 8.7], [2.854, 0.858, 5.897], [1.548, 0.157, 5.225], [4.211, 0.313, 5.181], [1.257, 1.049, 9.745], [0.633, 7.701, 9.272], [6.938, 7.503, 18.836], [1.13, 6.464, 10.249], [10.4, 10.495, 12.238], [3.225, 5.395, 8.948], [4.683, 4.481, 6.734], [4.904, 7.656, 14.168], [3.772, 8.729, 11.484], [3.668, 7.224, 10.836], [9.731, 2.632, 9.647], [3.076, 2.492, 5.972], [7.075, 1.612, 11.324], [2.174, 7.926, 8.695], [6.43, 4.784, 8.617], [3.665, 7.04, 15.143], [9.149, 4.119, 7.63], [6.884, 6.674, 12.124], [2.651, 0.53, 7.507], [2.323, 9.457, 11.492], [9.586, 7.378, 6.616], [9.504, 0.503, 5.191], [8.792, 3.213, 5.19], [6.974, 1.133, 5.0], [4.652, 4.097, 10.617], [6.045, 9.573, 6.346], [5.304, 1.892, 13.775], [5.433, 1.809, 6.888], [8.686, 4.574, 6.136], [0.442, 2.468, 11.954], [9.897, 1.475, 12.667], [2.671, 6.7, 9.69], [1.196, 0.878, 8.141], [8.408, 1.822, 12.194], [10.424, 8.464, 5.718], [10.527, 9.652, 15.602], [5.146, 4.285, 19.302], [3.348, 5.529, 20.43], [5.159, 1.085, 18.672], [10.335, 1.154, 22.96], [3.375, 3.469, 20.511], [5.018, 7.685, 21.04], [6.333, 5.35, 16.553], [6.399, 8.665, 17.117], [8.556, 6.285, 19.546], [10.36, 9.094, 20.465], [8.606, 0.84, 18.772], [6.835, 4.933, 24.348], [1.53, 7.582, 21.143], [5.086, 8.885, 24.713], [5.089, 2.511, 21.145], [5.086, 7.517, 23.242], [4.721, 10.188, 20.085], [3.331, 3.683, 22.763], [6.835, 6.401, 22.954], [10.338, 3.682, 22.766], [10.334, 4.932, 24.351], [3.333, 1.154, 22.957], [10.113, 8.223, 17.092], [5.082, 3.636, 24.713], [1.588, 8.882, 24.714], [9.962, 9.806, 18.401], [10.334, 6.402, 22.958], [3.482, 2.185, 18.889], [1.587, 3.635, 24.725], [1.584, 0.825, 24.775], [8.585, 0.828, 24.774], [8.361, 0.902, 16.648], [8.581, 6.08, 24.772], [6.842, 3.681, 22.765], [5.086, 0.826, 24.767], [8.215, 4.293, 19.017], [5.086, 2.267, 23.242], [6.842, 8.93, 22.759], [10.424, 3.375, 20.54], [1.584, 7.517, 23.24], [1.584, 6.078, 24.772], [8.586, 7.519, 23.24], [1.573, 6.174, 19.65], [3.86, 4.313, 16.023], [6.889, 1.94, 19.25], [9.859, 2.499, 18.631], [10.248, 5.363, 20.401], [10.335, 10.179, 24.346], [3.185, 9.002, 20.63], [1.613, 2.515, 21.171], [1.604, 4.112, 19.269], [3.337, 6.402, 22.958], [6.837, 10.182, 24.344], [10.337, 8.931, 22.758], [8.75, 10.378, 20.55], [6.796, 3.55, 20.543], [6.879, 10.115, 18.472], [1.584, 2.27, 23.249], [8.587, 2.271, 23.247], [3.334, 10.178, 24.344], [8.59, 3.636, 24.724], [2.986, 9.699, 14.814], [6.865, 5.623, 20.551], [3.334, 4.931, 24.349], [6.839, 1.153, 22.955], [1.576, 10.078, 20.432], [5.087, 6.079, 24.775], [8.588, 8.885, 24.716], [5.174, 6.268, 19.56], [3.334, 8.93, 22.758], [4.839, 7.244, 17.561], [8.107, 3.541, 16.232], [2.978, 7.696, 18.996], [8.671, 7.728, 21.017], [10.278, 6.948, 15.236], [2.317, 3.334, 17.317], [5.58, 3.917, 16.007], [6.825, 9.125, 20.556], [9.919, 1.582, 14.284], [8.334, 6.704, 12.911], [9.236, 4.09, 17.375], [9.128, 0.162, 15.226], [5.662, 0.697, 14.805], [0.497, 8.019, 12.67], [8.284, 8.603, 16.54], [3.077, 7.221, 16.927], [2.536, 1.374, 16.38], [5.542, 2.46, 17.012], [0.291, 3.828, 16.579], [3.792, 0.49, 15.508], [2.147, 5.807, 17.429], [9.25, 5.964, 17.493], [0.258, 5.212, 13.18], [8.614, 2.662, 21.127], [10.488, 7.498, 19.012], [10.071, 6.696, 13.528], [5.942, 3.349, 14.258], [4.71, 10.245, 17.068], [8.124, 9.942, 14.066], [1.847, 8.431, 16.822]]}, "notes_on_the_results": {"known_limit": "Where our DFT code holds a lanthanide's 4f shell in the core, it uses pslibrary's PAW files with an added f projector. That projector was set by agreement with VASP, so a repeat in VASP isn't wholly independent. "}, "run_times": ["melt and quench of 2 cells with the learned potential PET-MAD, 64 runs (173 atoms): 3,286 to 8,444 s each on 4 vCPUs (AMD EPYC, Intel Xeon).", "r²SCAN relaxation in our DFT code, 126 runs (173 atoms): 131 to 970 s each on 16 vCPUs (AMD EPYC, Intel Xeon).", "HSE06 single point in our DFT code, 4 runs (173 atoms): 811 to 1,374 s each on 16 vCPUs (AMD EPYC, Intel Xeon)."]}